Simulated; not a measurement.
{"formula": "BeSiSb2", "space_group": "I-42d", "property": "piezoelectric response", "method": {"name": "r²SCAN+rVV10, from the Berry phases and stresses of strained cells, the Born charges and the vibrations at Γ, at 0 K, with the response to a field in r²SCAN", "program": "dft", "known_error": "In our tests of r²SCAN on three crystals like wurtzite, d₃₃ was 2 to 20% from the measured one, and a soft crystal's coefficients, or those whose electrons' and atoms' parts largely cancel, can be much further off."}, "notes": ["The coefficients are the independent ones of one domain, in Voigt's notation, with x along a and y in the plane of a and b. e is for a held strain, and d for a free crystal. Both change sign in the inverted crystal.", "The values leave out spin–orbit coupling.", "The remaining notes are on the crystal's structure and ground state.", "Without spin–orbit coupling, a narrow gap in r²SCAN+rVV10 of a compound of Sb, Te, Hg or Tl can be too wide as well as too narrow.", "With spin–orbit coupling a gap in r²SCAN+rVV10 is usually too narrow, so it needn't be nearer the real one than the gap without."], "caution": "Some of these results are doubtful; see the notes after them.", "structure": {"cell": {"a": 5.795, "c": 11.588}, "sites": [["Be", "4a", 0, 0, 0], ["Si", "4b", 0, 0, 0.5], ["Sb", "8d", 0.2283, 0.25, 0.125]], "relaxed_in": "r²SCAN+rVV10", "starting_structure": "a calculated one from the Alexandria database"}, "values": {"largest_longitudinal_e_C_per_m2": 0.1, "largest_longitudinal_d_pC_per_N": 0.9, "largest_shear_d_pC_per_N": 1.6, "size_of_hydrostatic_d_pC_per_N": 0.0, "largest_longitudinal_g_mV_m_per_N": 8.2, "largest_thickness_coupling_k2_percent": 0.1, "largest_shear_thickness_coupling_k2_percent": 0.1, "largest_clamped_film_e31f_C_per_m2": 0.09, "largest_harvesting_figure_GPa": 0.07, "e_C_per_m2": {"e14": -0.09, "e36": -0.08}, "d_pC_per_N": {"d14": -1.6, "d36": -1.5}, "elastic_constants_GPa": {"C11": 109, "C12": 42.9, "C13": 41.6, "C33": 109, "C44": 54.7, "C66": 55.5}}, "ground_state": {"method": "r²SCAN+rVV10", "program": "dft", "energy_above_hull_meV_per_atom": 39, "magnetic_order": "none"}, "notes_on_the_results": {"notes": ["The longitudinal e is largest in size along (x, y, z) = (0.58, 0.58, 0.58), at −0.10 C/m². Of that, −0.27 comes from the electrons with the atoms held, and +0.17 from the atoms' shifts.", "A plate's most nearly longitudinal thickness vibration has a coupling k² of up to 0.1%, with the plate's normal along (x, y, z) = (0.58, 0.58, 0.58). Along it, the static permittivity with the cell held is 12.4, and the stiffness against stretching is 138 GPa. A shear thickness vibration's k² is up to 0.1%, with the normal along the lattice's [110]. Its motion is along (x, y, z) = (0.00, 0.00, 1.00), with an e of 0.09 C/m² in size and a stiffness at zero field of 54.7 GPa. The static permittivity along that normal is 12.4.", "In a film that its substrate holds in the plane, the transverse coefficient e₃₁,f, which is the charge on its faces for a stretch in the plane, is up to 0.09 C/m² in size, with the film's normal along a. With that normal, e₃₁,f is −0.09 C/m² for a stretch along (x, y, z) = (0.00, 0.71, 0.71), against +0.09 for one across that. Of the −0.09, −0.23 comes from the electrons with the atoms held, and +0.14 from the atoms' shifts, to which the vibration at 355 cm⁻¹ (87% Si and 11% Sb, by kinetic energy) gives +0.08. The harvesting figure e₃₁,f²/ε is up to 0.07 GPa, with the normal along a, where the film's relative permittivity is 12.4.", "In size, the largest longitudinal d is 0.9 pC/N, along (x, y, z) = (0.58, 0.58, 0.58). The largest voltage coefficient g of a plate with electrodes on its faces, which is d over the free crystal's permittivity, both along its normal, is 8.2 mV m/N, along (x, y, z) = (0.58, 0.58, 0.58). The largest shear coefficient of any cut is 1.6 pC/N in size, with the field along a, and the shear in the plane normal to the field. The crystal isn't polar, so an equal pressure on all sides gives no polarisation.", "The electrons' and the atoms' parts largely cancel, so e and the figures that follow from it are rough."]}, "run_times": {"this_property": ["r²SCAN+rVV10 finite-difference Γ-point phonons with their ground state (8 atoms, 147 k-points): 47 s on 16 vCPUs (AMD EPYC).", "r²SCAN DFPT permittivity and Born charges with their ground state (8 atoms, 147 k-points, 8×8×8 k-mesh for the density and further k-points of its own for the field's response): 83 s on 16 vCPUs (AMD EPYC).", "r²SCAN+rVV10 single point with Berry-phase polarisation (8 atoms, 8×8×8 k-mesh): 73 s on 4 vCPUs (AMD EPYC).", "r²SCAN+rVV10 single point with Berry-phase polarisation, 4 runs (8 atoms, 8×8×8 k-mesh): 27 to 39 s each on 16 vCPUs (AMD EPYC), summing to 2.2 min.", "Together these used 75 vCPU-minutes."]}}